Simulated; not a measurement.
{"formula": "Na3In3VCl8", "space_group": "R-3m", "property": "magnetic ordering temperature, exchange couplings and magnons", "method": {"name": "r²SCAN+U+rVV10 (U = 1 eV on V) fit to collinear orders' energies, with a classical Monte Carlo", "program": "The DFT code and UppASD 6.0.2", "known_error": "On oxides and fluorides with a U it was mostly too low, and came within a quarter of the measured ordering temperature for 7 of 9 in our first test but only 1 of 11 in a second, where it gave 0.1 to 2 times the measured one, and it was far too high for a ferromagnetic iodide."}, "notes": ["These values belong to the calculated collinear order, which may well not be the real one, and another order would have others.", "The couplings are from the energies of collinear orders, with the relaxed crystal held. 6 runs were made, in cells of up to 30 atoms. The k-meshes have 12 to 16 points.", "The model leaves out anisotropy, which can hold a collinear order against a small gain.", "The Curie–Weiss temperature is much rougher than an ordering temperature, and can have the wrong sign where couplings compete.", "A coupling's neighbours are the number of such pairs that an atom of its first site has, on average.", "With the same couplings, quantum spins S would have mean-field and Curie–Weiss temperatures (S + 1)/S times as large as these classical ones.", "With a U the couplings and magnons may still be too strong. Classical spins order too low, which can hide that in the temperature.", "The remaining notes are on the crystal's structure and ground state.", "In our tests on five chlorides and bromides, the gap in r²SCAN with a U was up to 1.5 eV too narrow.", "r²SCAN+U+rVV10 can choose the wrong magnetic order, or give one to a crystal that really has none."], "caution": "Some of these results are doubtful; see the notes after them.", "structure": {"cell": {"a": 7.898, "c": 22.255}, "sites": [["Na", "9d", 0.5, 0, 0.5], ["In", "9e", 0.5, 0, 0], ["V", "3b", 0, 0, 0.5], ["Cl", "6c", 0, 0, 0.236], ["Cl", "18h", 0.1522, 0.8478, 0.5646]], "relaxed_in": "r²SCAN+U+rVV10 (U = 1 eV on V)", "starting_structure": "a calculated one from the Alexandria database"}, "values": {"curie_temperature_K": null, "mean_field_temperature_K": null, "curie_weiss_temperature_K": -1.7, "model_keeps_the_order": false, "magnon_bandwidth_meV": null, "mean_spins_with_what_they_induce_μB": {"V": 3.0}, "chief_couplings": [{"pair": "V–V", "distance_Å": 7.9, "neighbours": 6, "J_meV": -0.04}, {"pair": "V–V", "distance_Å": 8.71, "neighbours": 6, "J_meV": -0.04}]}, "ground_state": {"method": "r²SCAN+U+rVV10", "program": "dft", "energy_above_hull_meV_per_atom": 54, "magnetic_order": "ferromagnetic", "kind_of_order_is_decided_in_this_method": false}, "notes_on_the_results": {"notes": ["They are fitted to E = −Σ J e·e over pairs of unit vectors, so a positive J favours parallel spins. There are 2 couplings, out to 8.7 Å, which take in those of longer bonds. The fit misses the energies by 0.00 meV per spin, where those energies span 0.29 meV per spin. One of the orders lies 0.29 meV per spin below the calculated order.", "All of one atom's couplings add up to: V −0.43 meV.", "Cooled in UppASD, the model ends in a spiral or canted state, 0.29 meV per spin below this order. In that state the V–V pairs at 7.90 Å that are parallel in this order have a mean cosine of −0.34, and the V–V pairs at 8.71 Å that are parallel in this order have a mean cosine of −0.32.", "In a classical Monte Carlo (UppASD) the cooled state orders at 0.19 K, against 0.55 K in mean field. Since that state isn't the collinear order that was calculated, neither of its temperatures is given as a value. In one direction its order has next to no stiffness, since its layers or chains are hardly coupled or since couplings cancel, and a lone layer or chain of such spins never quite orders. So the Monte Carlo's figure is only an estimate: the temperature at which the order spreads across the finite sample that was simulated, or across one of its layers. Whether and where the real crystal orders would depend on its anisotropy and on quantum fluctuations, which are left out.", "The remaining notes are on the crystal's structure and ground state.", "The magnetic order is undecided, since the lowest states are too close to rank with confidence. The spins lie 7.9 Å or more apart and hardly couple, so they would be paramagnetic at all but the lowest temperatures."]}, "run_times": {"this_property": ["r²SCAN+U+rVV10 single point, 6 runs (30 atoms, spin-polarised): from 12 s (16 k-points) to 28 s (15 k-points) on 16 vCPUs (Intel Xeon), summing to 1.9 min.", "UppASD, classical Heisenberg Monte Carlo temperature scan with the model's ground state (1 spin and 6 couplings per cell, supercells of some thousands of spins): 65 s on 16 vCPUs (AMD EPYC).", "Together these used 47 vCPU-minutes."]}}